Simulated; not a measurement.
{"formula": "Sr3MnN4", "space_group": "P1", "property": "surface energy and work function", "of": {"face": "(0 1 0)", "terminations": ["Sr, with Sr at 0.99 Å and SrN3 at 1.34 Å beneath it as cut", "Sr, with N at 0.13 Å and Sr at 0.55 Å beneath it as cut"]}, "method": {"name": "r²SCAN on a slab", "program": "dft", "known_error": "In our r²SCAN tests on four faces of Fe and Ni, work functions were 0.25 to 1.0 eV too low, and Fe's mean surface energy matched measurement; other magnets' are untested."}, "notes": ["The slab was started in the crystal's magnetic order, and no other was tried at the face.", "The surface stress is rough: in our test on one face of a metal, it went from 0.8 to 1.9 N/m with the mesh and the thickness.", "The moments are sizes, for each element's outermost atoms, however deep those lie. Each is within a sphere whose radius is about 0.4 of its atom's shortest bond, so a change in that bond at the face changes the value by that alone.", "The cut breaks 18.6 Sr–N (2.45 to 3.09 Å) bonds per nm², for the two new faces together.", "The slab's two sides differ, so its energy and stress are their means, and any pair of numbers is in the order of the terminations.", "The slab is bare and stoichiometric. A learned potential (PET-OMat) chose its cut and starting positions, from which r²SCAN relaxed it, with its middle held. A reconstruction may have been missed, and no other thickness was tried.", "The remaining notes are on the crystal's structure and ground state.", "r²SCAN can give a metal moments that are too large, or that the real one lacks, and can choose the wrong order."], "caution": "Some of these results are doubtful; see the notes after them.", "values": {"mean_surface_energy_J_per_m2": 0.87, "work_function_eV": [2.31, 2.38], "mean_tensile_surface_stress_averaged_over_directions_N_per_m": 1.7, "outer_atoms_move_out_from_slab_middle_A": [{"Sr": -0.01}, {"Sr": 0.15}], "moment_within_spheres_of_topmost_atoms_μB": [{"Mn": 0.41}, {"Mn": 0.33}], "their_moment_within_spheres_in_the_crystal_μB": [{"Mn": 1.03}, {"Mn": 0.86}]}, "structure": {"cell": {"a": 6.417, "b": 9.005, "c": 9.313, "alpha": 83.87, "beta": 80.85, "gamma": 88.02}, "sites": [["Sr", "1a", 0, 0, 0], ["Sr", "1a", 0.0079, 0.5265, 0.4703], ["Sr", "1a", 0.0705, 0.8985, 0.4165], ["Sr", "1a", 0.2266, 0.4798, 0.8479], ["Sr", "1a", 0.2604, 0.2518, 0.2458], ["Sr", "1a", 0.3564, 0.9056, 0.7235], ["Sr", "1a", 0.4639, 0.7052, 0.127], ["Sr", "1a", 0.5267, 0.2759, 0.5949], ["Sr", "1a", 0.6126, 0.9796, 0.3387], ["Sr", "1a", 0.7411, 0.3376, 0.8705], ["Sr", "1a", 0.7667, 0.3693, 0.2361], ["Sr", "1a", 0.8331, 0.7416, 0.7709], ["Mn", "1a", 0.0573, 0.1656, 0.5848], ["Mn", "1a", 0.4894, 0.0596, 0.0227], ["Mn", "1a", 0.5033, 0.6283, 0.5507], ["Mn", "1a", 0.9827, 0.6533, 0.0897], ["N", "1a", 0.0757, 0.3229, 0.6677], ["N", "1a", 0.1247, 0.5165, 0.1843], ["N", "1a", 0.1483, 0.7423, 0.9463], ["N", "1a", 0.2353, 0.6908, 0.5924], ["N", "1a", 0.3126, 0.1074, 0.4931], ["N", "1a", 0.3179, 0.9773, 0.1759], ["N", "1a", 0.361, 0.192, 0.9203], ["N", "1a", 0.5287, 0.5154, 0.4095], ["N", "1a", 0.58, 0.5184, 0.7035], ["N", "1a", 0.6027, 0.9222, 0.9285], ["N", "1a", 0.6729, 0.1575, 0.1023], ["N", "1a", 0.6773, 0.7751, 0.5307], ["N", "1a", 0.8033, 0.5568, 0.0105], ["N", "1a", 0.8655, 0.7803, 0.1954], ["N", "1a", 0.9076, 0.2005, 0.4338], ["N", "1a", 0.9765, 0.016, 0.6976]], "relaxed_in": "r²SCAN", "starting_structure": "a guess, made by putting other elements into a known structure and scaling its cell", "slab": {"atoms": 128, "thickness_A": 17.9, "surface_cell": {"a": 10.43, "b": 12.12, "gamma": 68.9}}}, "ground_state": {"method": "r²SCAN", "program": "dft", "energy_above_hull_meV_per_atom": 84, "magnetic_order": "ferromagnetic", "kind_of_order_is_decided_in_this_method": false}, "notes_on_the_results": {"notes": ["Relaxing moves Sr atoms by up to 1.5 Å, so the values are of a face that has rearranged, and may no longer end as it was cut.", "The remaining notes are on the crystal's structure and ground state.", "The crystal's relaxation began in space group Pmn2_1 with 16 atoms in the primitive cell, and didn't keep that symmetry.", "The magnetic order is undecided, since an order that lay near or below parallel spins in rougher runs has no final run on this structure.", "Without a U, r²SCAN may turn an insulating nitride with moments into a metal: in our tests HSE06 opened a gap of over 0.3 eV in 12 of 40 such metals."]}, "run_times": {"this_property": ["The learned potential PET-OMat, first guess at the structure, which DFT may not use (64 atoms): 33 s on 4 vCPUs (AMD EPYC).", "The learned potential PET-OMat, screening and relaxations of candidate slabs, 6 runs: from 9 s (at most 96 atoms) to 12 min (at most 172 atoms, 8 faces) on 16 vCPUs, summing to 23 min.", "r²SCAN relaxation in a fixed cell, 2 runs (128 atoms, 8 k-points, spin-polarised, cell with vacuum): 15 min (12 steps) and 18 min (7 steps) on 16 vCPUs.", "r²SCAN relaxation in a fixed cell, 3 runs (128 atoms, 12 k-points, spin-polarised, cell with vacuum): from 16 min (6 steps) to 27 min (12 steps) on 32 vCPUs (Intel Xeon), summing to 61 min.", "r²SCAN single point, 3 runs (spin-polarised): from 6.1 min to 15 min (both of those: 128 atoms, 18 k-points, cell with vacuum) on 16 vCPUs, summing to 28 min.", "r²SCAN single point, 5 runs (spin-polarised): from 10 min (64 atoms, 240 k-points) to 32 min (128 atoms, 30 k-points, cell with vacuum) on 32 vCPUs (Intel Xeon), summing to 96 min.", "Together these used 106 vCPU-hours.", "These runs were for 5 cuts of its faces together."]}}